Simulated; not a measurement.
{"formula": "LaMg2Ni2", "space_group": "I4/mmm", "property": "relaxed structure and formation energy", "method": {"name": "r²SCAN", "program": "dft", "known_error": "On alloys and other crystals with few anions or none in our tests, it missed measured formation enthalpies by 0.05 eV per atom and volumes by 1.5% on average. Its competing phases and elements may have used any of our builds. Put on one zero, their energies agreed within 0.13 meV per atom in nine of ten, but about one magnetic run in fifty ended in another state."}, "notes": ["A learned potential took the relaxation's first steps, and DFT finished it. No distortion of lower symmetry was looked for, except any that an order of spins or orbitals brings, so the crystal may be unstable against one.", "The hull is built from a list of measured and predicted phases of these elements, in the same method. Most of those were relaxed by a learned potential and then loosely by DFT, which in a few left the potential's cell as it was.", "In our tests the cohesive energies of 22 transition metals missed by 0.4 eV per atom on average, and a compound carries its elements' errors in proportion.", "The states at the Fermi level are averaged over about 0.1 eV.", "The formation energy is relative to double hcp La, hcp Mg and ferromagnetic fcc Ni."], "values": {"formation_energy_eV_per_atom": -0.169, "energy_above_hull_meV_per_atom": 46, "cohesive_energy_eV_per_atom": 3.5, "band_gap_eV": 0.0, "states_at_fermi_level_per_eV_per_atom": 0.59, "unenhanced_sommerfeld_coefficient_mJ_per_K2_per_mol_of_atoms": 1.38, "density_g_per_cm3": 5.2, "volume_Å3_per_atom": 19.49, "magnetic_order": "none", "dimensions_of_bonding": 3, "is_polar": false, "nearest_neighbours_Å": {"Ni–Ni": 2.35, "Mg–Ni": 2.69, "La–Ni": 3.11}, "neighbours": {"La": "8 Ni at 3.11 Å and 8 Mg at 3.57 Å", "Mg": "4 Ni at 2.69 Å, 4 Mg at 2.88 Å and 4 La at 3.57 Å", "Ni": "1 Ni at 2.35 Å, 4 Mg at 2.69 Å and 4 La at 3.11 Å"}, "lowest_mixture_of_other_formulas": [{"formula": "LaMg2Ni3", "space_group": "P6/mmm", "share_of_atoms": 0.6, "formation_energy_eV_per_atom": -0.221, "structure_is_by_analogy": true}, {"formula": "LaMg2Ni", "space_group": "Cmcm", "share_of_atoms": 0.4, "formation_energy_eV_per_atom": -0.208, "structure_is_from": "the Materials Project"}], "energy_above_that_mixture_meV_per_atom": 46}, "structure": {"cell": {"a": 4.078, "c": 11.72}, "sites": [["La", "2a", 0, 0, 0], ["Mg", "4d", 0, 0.5, 0.25], ["Ni", "4e", 0, 0, 0.4]], "relaxed_in": "r²SCAN", "before_relaxation": {"source": "a calculated one from the Alexandria database", "space_group": "I4/mmm", "cell": {"a": 4.082, "c": 11.839}, "sites": [["La", "2a", 0, 0, 0], ["Mg", "4d", 0, 0.5, 0.25], ["Ni", "4e", 0, 0, 0.3991]]}}, "notes_on_the_results": {"notes": ["Another structure of this formula, one from Alexandria in space group C2/m, lies 34 meV per atom below the crystal. That structure has a formation energy of −0.203 eV per atom and 20.4 Å³ per atom, and is listed with 5 atoms in its primitive cell. On its own mesh of k-points, that structure's gap is zero in r²SCAN.", "No lower state came from starting with parallel or opposed spins."]}, "run_times": {"relaxation_and_ground_state": ["The learned potential PET-OMat, first guess at the structure, which DFT may not use (5 atoms): 8 s on 4 vCPUs (AMD EPYC).", "r²SCAN single point, 12 runs: from 6 s (5 atoms, 400 k-points, light settings) to 31 s (10 atoms, 200 k-points, spin-polarised, light settings) on 4 vCPUs (Intel Xeon), summing to 2.6 min.", "r²SCAN relaxation (5 atoms, 400 k-points, 4 steps): 12 s on 4 vCPUs (Intel Xeon).", "r²SCAN single point with band energies (5 atoms, 512 k-points, bands at 187 k-points): 16 s on 4 vCPUs (Intel Xeon).", "Together these used 13 vCPU-minutes."]}}